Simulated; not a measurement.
{"formula": "NaCoNbSe3", "space_group": "P2_1/m", "property": "relaxed structure and formation energy", "method": {"name": "r²SCAN", "program": "dft", "known_error": "On compounds other than oxides and halides in our tests, it missed measured formation enthalpies by 0.06 eV per atom and volumes by 1.6% on average. Its competing phases and elements may have used any of our builds. Put on one zero, their energies agreed within 0.13 meV per atom in nine of ten, but about one magnetic run in fifty ended in another state."}, "notes": ["A learned potential took the relaxation's first steps, and DFT finished it. No distortion of lower symmetry was looked for, except any that an order of spins or orbitals brings, so the crystal may be unstable against one.", "The hull is built from a list of measured and predicted phases of these elements, in the same method. Most of those were relaxed by a learned potential and then loosely by DFT, which in a few left the potential's cell as it was.", "In our tests the cohesive energies of 22 transition metals missed by 0.4 eV per atom on average, and a compound carries its elements' errors in proportion.", "A label such as Se1 counts that element's sites, in the structure's order.", "Our list of phases has no other structure of this formula, so none was compared.", "Its gap is called direct or indirect in the zone of the magnetic cell, which is twice as large as the crystal's primitive cell and folds its bands.", "r²SCAN's large moments can open a gap in a chalcogenide or pnictide of Fe, Co or Ni that is really a metal, as FeSe is, though a real gap may also be over twice as wide.", "r²SCAN can choose the wrong magnetic order, or give one to a crystal that really has none.", "r²SCAN puts the magnetic metals Cr, Fe and Co too low in energy beside many of their compounds, so this crystal's energy above the hull may be too high."], "structure": {"cell": {"a": 7.792, "b": 3.637, "c": 9.474, "beta": 110.8}, "sites": [["Na", "2e", 0.2379, 0.25, 0.2176], ["Co", "2e", 0.4156, 0.25, 0.8953], ["Nb", "2e", 0.7936, 0.25, 0.3193], ["Se", "2e", 0.4262, 0.25, 0.6496], ["Se", "2e", 0.7481, 0.25, 0.0396], ["Se", "2e", 0.937, 0.25, 0.6298]], "relaxed_in": "r²SCAN", "before_relaxation": {"source": "a calculated one from the Alexandria database", "space_group": "P2_1/m", "cell": {"a": 7.978, "b": 3.604, "c": 9.504, "beta": 111.33}, "sites": [["Na", "2e", 0.2425, 0.25, 0.2241], ["Co", "2e", 0.4158, 0.25, 0.8963], ["Nb", "2e", 0.7918, 0.25, 0.3196], ["Se", "2e", 0.4261, 0.25, 0.6498], ["Se", "2e", 0.7396, 0.25, 0.0389], ["Se", "2e", 0.9406, 0.25, 0.6311]]}}, "values": {"formation_energy_eV_per_atom": -0.901, "energy_above_hull_meV_per_atom": 17, "cohesive_energy_eV_per_atom": 4.2, "band_gap_eV": 0.12, "gap_is_direct": false, "least_direct_gap_eV": 0.37, "density_g_per_cm3": 5.45, "volume_Å3_per_atom": 20.91, "magnetic_order": "antiferromagnetic", "kind_of_order_is_decided_in_this_method": true, "net_moment_μB_per_formula_unit": 0.0, "dimensions_of_bonding": 3, "is_polar": false, "nearest_neighbours_Å": {"Co–Se": 2.36, "Nb–Se": 2.55, "Na–Se": 2.94}, "neighbours": {"Na": "7 Se (2 at 2.94, 4 at 3.07 and 1 at 3.58 Å) [1 more Se at 3.83 Å]", "Co": "4 Se (1 at 2.36, 2 at 2.42 and 1 at 2.46 Å), 2 Co at 2.67 Å and 2 Nb at 2.78 Å [CoSe₄ tetrahedron, angles 97 to 117°]", "Nb": "6 Se at 2.55 to 2.75 Å and 2 Co at 2.78 Å [NbSe₆ octahedron, angles 79 to 105°]", "Se1": "1 Co at 2.36 Å, 2 Nb at 2.59 Å and 2 Na at 3.07 Å", "Se2": "3 Co (2 at 2.42 and 1 at 2.46 Å), 1 Nb at 2.55 Å and 3 Na (2 at 3.07 and 1 at 3.58 Å)", "Se3": "3 Nb (2 at 2.69 and 1 at 2.75 Å) and 2 Na at 2.94 Å"}, "shortest_distances_of_other_pairs_Å": {"Na–Na": 3.64, "Nb–Nb": 3.64, "Na–Co": 3.71, "Na–Nb": 3.91}, "lowest_mixture_of_other_formulas": [{"formula": "NaNb2Se4", "space_group": "Pbcm", "share_of_atoms": 0.583, "formation_energy_eV_per_atom": -1.164, "structure_is_by_analogy": true}, {"formula": "Na2CoSe2", "space_group": "Ibam", "share_of_atoms": 0.208, "formation_energy_eV_per_atom": -0.905, "structure_is_from": "the Materials Project"}, {"formula": "CoSe", "space_group": "F-43m", "share_of_atoms": 0.167, "formation_energy_eV_per_atom": -0.304, "structure_is_by_analogy": true}, {"formula": "Co", "share_of_atoms": 0.042}], "energy_above_that_mixture_meV_per_atom": 17}, "notes_on_the_results": {"notes": ["Through its 7 Se, Na shares faces with 2 Na and 1 Nb, edges with 2 Na, 3 Co and 1 Nb, and corners with 5 Co and 8 Nb. Through its 4 Se, Co shares edges with 3 Na, 2 Co and 2 Nb, and corners with 5 Na, 2 Co (Co–Se–Co 97°) and 1 Nb. Through its 6 Se, Nb shares a face with 1 Na, edges with 1 Na, 2 Co and 4 Nb, and corners with 8 Na and 1 Co.", "The formation energy is relative to bcc Na, ferromagnetic fcc Co (lower in r²SCAN than its usual form), bcc Nb and trigonal Se."]}, "run_times": {"relaxation_and_ground_state": ["The learned potential PET-OMat, first guess at the structure, which DFT may not use (12 atoms): 21 s on 4 vCPUs (AMD EPYC).", "r²SCAN single point (12 atoms, 40 k-points, spin-polarised): 62 s on 4 vCPUs (Intel Xeon).", "r²SCAN single point, 4 runs (12 atoms, spin-polarised, light settings): from 15 s to 82 s (both of those: 120 k-points) on 16 vCPUs, summing to 2.5 min.", "r²SCAN relaxation, 3 runs (spin-polarised): from 50 s (48 atoms, 3×3×3 k-mesh, 7 steps) to 3.6 min (24 atoms, 256 k-points, 5 steps) on 16 vCPUs, summing to 5.6 min.", "r²SCAN single point (12 atoms, 140 k-points, light settings): 24 s on 4 vCPUs (Intel Xeon).", "r²SCAN single point, 21 runs (spin-polarised): from 6 s (12 atoms, 140 k-points, light settings) to 8.6 min (48 atoms, 128 k-points) on 16 vCPUs, summing to 17 min.", "r²SCAN single point with band energies, 3 runs (24 atoms, 256 k-points, spin-polarised): from 55 s (bands at 15 k-points) to 2.9 min (bands at 50 k-points) on 16 vCPUs, summing to 5.1 min.", "Together these used 8.1 vCPU-hours."]}}